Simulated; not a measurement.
{"material": "amorphous Bi₅₈Pb₄₂ oxide", "nominal_atomic_percent": {"Bi": 25.33, "O": 56.33, "Pb": 18.34}, "how_its_cells_were_made": "The learned potential PET-MAD-S 1.6 cooled 6 melts of about 103 atoms (starting temperature 4000 to 4300 K) at 89 to 96 K/ps, with its pressure corrected to DFT's, to 45% of their starting temperature, and then to 300 K in a few ps. VASP, in r²SCAN+rVV10 without spin, then relaxed each glass's atoms and volume at 0 K. Springs kept the hot anions from pairing. So fast a quench leaves more disorder than a real glass has, and the composition may really crystallise or unmix.", "cells": 6, "density": {"method": "The volume that VASP's r²SCAN+rVV10 gave after the learned potential's quench.", "known_error": "It was 4% from the measured density (root mean square) in 45 oxide glasses and dense films.", "g_per_cm3": 8.37}, "thermal_conductivity": {"method": "Calculated by the harmonic theory of Allen and Feldman, in r²SCAN+rVV10 without spin, by our plane-wave PAW DFT code. That relaxed each cell's atoms again at its volume, to 0.003 eV/Å, and found its force constants by perturbation theory, at 500 eV and Γ. They were interpolated to 4×4×4 wavevectors, with the long-ranged forces of the Born charges. A mode's diffusivity sums its couplings to the others by the heat flux, and we gave that sum's delta function a Gaussian's standard deviation of 0.59 to 0.63 meV, which is four spacings of the lower half of the modes. The modes have Bose–Einstein statistics, and the structure is frozen at every temperature. Anharmonicity, the long free paths of sound waves, any electrons' heat and a film's interfaces are left out.", "known_error": "It usually reads low, and it failed its check on films. For about 55 bulk oxide glasses at room temperature, it gave a median 0.8 of the measured value, and 0.65 to 1.1 for eight in ten. About a quarter of those were measured as diffusivities, which we multiplied by our own heat capacities. For 19 oxide and nitride films the median was 0.8 too, but that range was 0.5 to 1.6, and it predicted the changes between one laboratory's films no better than assuming none. In–Zn and In–Ga–Zn oxides read 0.45 to 0.75, and no oxide of Hf or Zr could be checked. Other temperatures are nearly unchecked, and the cold values can be much lower still, as Si₃N₄'s was at 100 K.", "numerical_tests": "In tests on three to fourteen oxide cells each, other k-points, a higher cutoff or HSE06 moved the value at 300 K by under 2%. Twice the atoms moved Al₂O₃'s by 2%, and SiO₂'s by −1 ± 8%. VASP's force constants, with our own sum, agreed within 3% in two cells.", "cautions": ["Some of these results are doubtful; see the notes after them."], "at_300_k_w_per_m_k": 0.369, "its_standard_error_over_the_cells": 0.01, "by_cell_at_300_k_w_per_m_k": {"1": 0.334, "2": 0.362, "3": 0.393, "4": 0.348, "5": 0.405, "6": 0.369}, "thermal_diffusivity_at_300_k_mm2_per_s": 0.204, "by_temperature_w_per_m_k": {"100 K": 0.213, "150 K": 0.275, "200 K": 0.319, "250 K": 0.348, "300 K": 0.369, "400 K": 0.392, "500 K": 0.405, "600 K": 0.412}, "notes_on_the_results": {"cautions": ["In cell 1, some interpolated modes away from Γ are imaginary, and are left out."]}}, "minimum_thermal_conductivity": {"method": "Cahill and Pohl's formula, for comparison, with the speeds of sound from Voigt's averages of VASP's r²SCAN+rVV10 elastic constants. For those a learned potential proposed how the ions follow a strain.", "known_error": "For about 75 oxides and nitrides, the value at 300 K was a median 1.0 times the measured one, and 0.7 to 1.6 for eight in ten. Such cells' Young's moduli average about a fifth under the measured ones, so the speeds are probably a tenth low.", "longitudinal_and_transverse_speeds_km_per_s": [2.16, 1.19], "at_300_k_w_per_m_k": 0.34, "at_high_temperature_w_per_m_k": 0.35}, "thermodynamics": {"method": "Our harmonic sums over the same r²SCAN+rVV10 modes of our DFT code, at constant volume.", "known_error": "They weren't checked against measurements. They leave out anharmonicity, expansion, the glass transition and the configurational entropy.", "heat_capacity_j_per_g_k": {"100 K": 0.129, "150 K": 0.164, "200 K": 0.188, "250 K": 0.204, "300 K": 0.215, "400 K": 0.228, "500 K": 0.235, "600 K": 0.239}, "vibrational_entropy_at_300_k_j_per_k_and_mole_of_atoms": 32.4, "zero_point_energy_mev_per_atom": 44.6}, "vibrations": {"method": "Our sums over the same harmonic r²SCAN+rVV10 modes and Allen–Feldman diffusivities of our DFT code, with the cells pooled. A participation ratio is 1 where all atoms share a mode's energy equally.", "known_error": "They weren't checked against measurements. In four cells of various glasses, VASP's wavenumbers agreed within about 5 cm⁻¹ (root mean square). So small a cell describes the lowest band poorly, and overstates a localised mode's participation ratio.", "columns": ["per cent of the modes", "their mean diffusivity in mm²/s", "per cent of the conductivity at 300 K", "their mean participation ratio at Γ", "per cent of the infrared intensity at Γ, by the Born charges of every cell"], "by_wavenumber_per_cm": {"0 to 50": [11.8, 0.288, 19.2, 0.28, 0.8], "50 to 100": [18.9, 0.169, 17.9, 0.29, 2.6], "100 to 150": [13.3, 0.129, 9.4, 0.3, 4.1], "150 to 200": [7.5, 0.155, 6.2, 0.25, 8.3], "200 to 250": [6.9, 0.229, 8.1, 0.23, 12.9], "250 to 300": [6.2, 0.244, 7.5, 0.22, 12.4], "300 to 350": [6.2, 0.244, 7.0, 0.2, 12.7], "350 to 400": [6.2, 0.236, 6.4, 0.2, 10.3], "400 to 450": [5.7, 0.229, 5.3, 0.2, 10.7], "450 to 500": [5.9, 0.245, 5.4, 0.21, 10.5], "500 to 550": [4.7, 0.268, 4.3, 0.19, 7.7], "550 to 600": [4.1, 0.205, 2.6, 0.16, 4.8], "600 to 650": [2.5, 0.096, 0.7, 0.07, 2.2], "650 to 700": [0.2, 0.024, 0.0, 0.02, 0.1]}}, "dielectric_response": {"method": "Perturbation theory in r²SCAN+rVV10 by our DFT code, on a shifted 2×2×2 mesh, with the ions' part from the harmonic modes at Γ. One soft mode can dominate that part in a cell, so these are medians over every cell.", "known_error": "These weren't themselves checked against measurements. In 356 oxide cells both constants were a median 2% above those of a method in VASP, whose static constant erred by about 25% against measured oxides. That one was 1.6 to 1.8 times too high for five of nine films with much La or Zr, and only 0.4 to 0.6 of the four highest measured constants, those of Nb₂O₅, SrTa₂O₆, LaLuO₃ and a bismuth borate.", "electronic_dielectric_constant": 5.25, "static_dielectric_constant": 25.6, "mean_born_charges_e": {"Bi": 3.65, "O": -2.55, "Pb": 2.81}}, "run_times": ["r²SCAN+rVV10 relaxation, perturbation theory with a field and Allen–Feldman sums in our DFT code, 6 runs (101 to 103 atoms): 1,051 to 2,838 s each on 16 vCPUs (AMD EPYC)."]}